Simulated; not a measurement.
{"formula": "KYbBi", "space_group": "P4/nmm", "property": "spin–orbit splittings at the band edges", "method": {"name": "r²SCAN with spin–orbit coupling", "program": "dft", "known_error": "In our tests on 11 semiconductors with no atom heavier than tellurium, r²SCAN's split-off energies were typically 5% under the measured ones (in Carrier and Wei, arXiv:cond-mat/0403409), while its gaps are usually too narrow, and its spin splittings have had only one test against measurement (Sakano et al., arXiv:1205.3005)."}, "notes": ["The bands, and so the gap, were made self-consistent with spin–orbit coupling, with no atom moved.", "The remaining notes are on the crystal's structure and ground state.", "r²SCAN binds trivalent Yb too weakly, by about 0.6 eV for each Yb atom beyond its usual error, and divalent YbCl₂ by 0.4, in our tests against measurement.", "r²SCAN puts ytterbium's filled 4f states too high, so the real gap may be much wider than r²SCAN's.", "With spin–orbit coupling a gap in r²SCAN+rVV10 is usually too narrow, so it needn't be nearer the real one than the gap without."], "values": {"r²SCAN_gap_without_the_coupling_eV": 0.19, "r²SCAN_gap_with_the_coupling_eV": 0.0}, "structure": {"origin_choice": 2, "cell": {"a": 5.265, "c": 8.47}, "sites": [["K", "2c", 0.25, 0.25, 0.3648], ["Yb", "2a", 0.75, 0.25, 0], ["Bi", "2c", 0.25, 0.25, 0.788]], "relaxed_in": "r²SCAN+rVV10", "starting_structure": "a calculated one from the Open Quantum Materials Database"}, "ground_state": {"method": "r²SCAN+rVV10", "program": "dft", "energy_above_hull_meV_per_atom": 3, "magnetic_order": "none"}, "notes_on_the_results": {"notes": ["With the coupling any gap is under 0.05 eV in this functional, so there are no band edges to tell of.", "The remaining notes are on the crystal's structure and ground state.", "Spin–orbit coupling takes the ground state's density of states at the Fermi level from 0.00 to 11.52 per eV per atom."]}, "run_times": {"this_property": ["r²SCAN single point, 2 runs (6 atoms): 7 s (36 k-points) and 11 s (150 k-points) on 4 vCPUs (Intel Xeon).", "r²SCAN single point with band energies, 2 runs (6 atoms, 100 k-points): 16 s (bands at 34 k-points) and 25 s (bands at 79 k-points) on 4 vCPUs (Intel Xeon).", "r²SCAN+SOC single point with band energies (6 atoms, 64 k-points, with a search for the band edges over many further k-points): 16 s on 16 vCPUs (Intel Xeon).", "Together these used 8.2 vCPU-minutes."]}}